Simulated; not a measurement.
{"formula": "C12H14N2O4S", "space_group": "Pc", "property": "effective masses", "method": {"name": "r²SCAN+rVV10 without spin–orbit coupling or phonons, as the bare bands' conductivity masses, averaged over each edge's carriers at 300 K", "program": "The DFT code and BoltzTraP2 26.3.1"}, "notes": ["A carrier's mass is the harmonic mean over directions.", "The distance to the next band is the least at one k-point, among the states within 0.1 eV of the edge.", "Values are capped at 50 mₑ. A heavier mass is only rough, and the interpolation's noise can make it far too light.", "Coordinates of k are in the reciprocal axes of the conventional cell.", "The remaining notes are on the crystal's structure and ground state.", "In a crystal of molecules, the gap in r²SCAN+rVV10 was typically 35 to 45% narrower than by G₀W₀ in our tests."], "structure": {"cell": {"a": 9.617, "b": 4.675, "c": 14.451, "beta": 107.47}, "sites": [["C", "2a", 0, -0.0248, 0], ["C", "2a", 0.054, 0.2532, 0.151], ["C", "2a", 0.2511, 0.3859, 0.6879], ["C", "2a", 0.3264, 0.1638, 0.8563], ["C", "2a", 0.3351, 0.1837, 0.7618], ["C", "2a", 0.4122, 0.0284, 0.4223], ["C", "2a", 0.4327, 0.0031, 0.7346], ["C", "2a", 0.5104, 0.2033, 0.3943], ["C", "2a", 0.5184, 0.1886, 0.2991], ["C", "2a", 0.597, 0.4133, 0.5508], ["C", "2a", 0.8697, 0.1099, 0.9257], ["C", "2a", 0.9153, 0.3267, 0.8641], ["H", "2a", 0.0743, 0.1172, 0.4642], ["H", "2a", 0.1145, 0.4959, 0.7706], ["H", "2a", 0.1605, 0.3029, 0.0536], ["H", "2a", 0.2535, 0.2991, 0.881], ["H", "2a", 0.4021, 0.0404, 0.4948], ["H", "2a", 0.4386, 0.0151, 0.6611], ["H", "2a", 0.4877, 0.4677, 0.5532], ["H", "2a", 0.5917, 0.3331, 0.2782], ["H", "2a", 0.6334, 0.2134, 0.59], ["H", "2a", 0.6736, 0.4174, 0.0836], ["H", "2a", 0.7963, 0.2138, 0.9605], ["H", "2a", 0.8043, 0.0536, 0.378], ["H", "2a", 0.8479, 0.4299, 0.2556], ["H", "2a", 0.9628, 0.1943, 0.5387], ["O", "2a", 0.0408, 0.4095, 0.8797], ["O", "2a", 0.2776, 0.4157, 0.6099], ["O", "2a", 0.6015, 0.3908, 0.453], ["O", "2a", 0.8064, 0.4238, 0.7912], ["N", "2a", 0.0824, 0.182, 0.0699], ["N", "2a", 0.141, 0.4598, 0.2088], ["S", "2a", 0.9195, 0.0963, 0.1863]], "relaxed_in": "r²SCAN+rVV10", "starting_structure": "a measured one from the Crystallography Open Database"}, "values": {"electron_mass_mₑ": 9.5, "electron_masses_by_direction_mₑ": {"along b": 3.8, "at 6° from the normal to the bc plane": 26, "at 6° from c": "over 50"}, "electron_density_of_states_mass_mₑ": 8.7, "effective_density_of_conduction_states_at_300_K_per_cm3": 6.5e+20, "conduction_bottom_at": "Γ", "distance_to_the_next_conduction_band_eV": 0.0, "hole_mass_mₑ": 4.7, "hole_masses_by_direction_mₑ": {"along b": 1.7, "at 5° from c": 34, "at 5° from the normal to the bc plane": "over 50"}, "hole_density_of_states_mass_mₑ": 6.2, "effective_density_of_valence_states_at_300_K_per_cm3": 3.9e+20, "valence_top_at": "zone-boundary point k = (0.5, 0.5, 0)", "distance_to_the_next_valence_band_eV": 0.0}, "ground_state": {"method": "r²SCAN+rVV10", "program": "dft", "energy_above_hull_meV_per_atom": 179, "magnetic_order": "none"}, "notes_on_the_results": {"notes": ["Electrons, whose edge lies at Γ: 3.76 mₑ along b, 25.5 at 6° from the normal to the bc plane and 94 at 6° from c, with a harmonic mean of 9.49. Their density-of-states mass, with all bands and valleys, is 8.72 mₑ. At the edge's own wavevector, the next band lies 0.02 eV higher. Among the states within 0.1 eV of the edge, that vertical distance falls to zero.", "Holes, whose edge lies at the zone-boundary point k = (0.5, 0.5, 0): 1.67 mₑ along b, 34.1 at 5° from c and 63 at 5° from the normal to the bc plane, with a harmonic mean of 4.66. Their density-of-states mass, with all bands and valleys, is 6.24 mₑ. At the edge's own wavevector, the next band lies 0.03 eV lower. Among the states within 0.1 eV of the edge, that vertical distance falls to zero.", "The remaining notes are on the crystal's structure and ground state.", "Its volume ends 7% smaller than in the measured structure from which it began. The calculation leaves out thermal and zero-point expansion."], "on_the_method": {"known_error": "We have no test on crystals of molecules or on bands as narrow as its electrons' and holes', whose masses depend strongly on the functional, and whose real carriers often hop as small polarons."}}, "run_times": {"this_property": ["r²SCAN+rVV10 single point with band energies, 6 runs (66 atoms, 18 k-points): from 17 s (bands at 32 k-points) to 3.2 min (bands at 320 k-points) on 16 vCPUs, summing to 8.9 min.", "BoltzTraP2, band interpolation and Boltzmann transport (66 atoms, 8 bands, 246 irreducible k-points): 5 s on 4 vCPUs (AMD EPYC).", "Together these used 2.4 vCPU-hours."]}}